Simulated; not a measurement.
{"formula": "La3Pt4In2Ge2", "space_group": "P-3m1", "property": "plasma frequency and Fermi velocity", "method": {"name": "r²SCAN", "program": "The DFT code and BoltzTraP2 26.3.1", "known_error": "In our tests on 28 metals, its plasma frequencies missed the measured ones by 13% in the median and were mostly too high, most of all in the magnets Fe and FeSn, at 1.7 and 2.6 times the measured."}, "notes": ["BoltzTraP2 interpolated the bands from 705 irreducible k-points. The sums over the Fermi surface are at 300 K, without spin–orbit coupling. The plasma frequency is Drude's, unscreened. All electrons are taken to have one mean free path λ, which isn't calculated. Correlations that make electrons heavier are left out."], "values": {"plasma_frequency_eV": 3.29, "rms_fermi_velocity_1e5_m_per_s": 4.92, "resistivity_times_mean_free_path_1e-16_ohm_m2": 23.3, "lowest_plasma_frequency_eV": 1.1, "highest_plasma_frequency_eV": 3.95, "resistivity_times_mean_free_path_along_best_axis_1e-16_ohm_m2": 16.2, "resistivity_times_mean_free_path_along_worst_axis_1e-16_ohm_m2": 188}, "structure": {"cell": {"a": 4.474, "c": 14.733}, "sites": [["La", "1a", 0, 0, 0], ["La", "2c", 0, 0, 0.2674], ["Pt", "2d", "1/3", "2/3", 0.1308], ["Pt", "2d", "1/3", "2/3", 0.6258], ["In", "2d", "1/3", "2/3", 0.4386], ["Ge", "2d", "1/3", "2/3", 0.8548]], "relaxed_in": "r²SCAN", "starting_structure": "a calculated one from the Alexandria database"}, "ground_state": {"method": "r²SCAN", "program": "dft", "energy_above_hull_meV_per_atom": 41, "magnetic_order": "none"}, "notes_on_the_results": {"notes": ["The plasma frequency is 3.95 eV in the ab plane and 1.10 along c, with a root mean square of 3.29. On their own k-mesh, these sums have 0.40 states per eV and atom at the Fermi level.", "The resistivity times λ is 16.2 × 10⁻¹⁶ Ω m² in the ab plane and 188 along c, with a harmonic mean of 23.3."]}, "run_times": {"this_property": ["r²SCAN single point with band energies, 7 runs (11 atoms, 225 k-points): from 13 s (bands at 101 k-points) to 43 s (bands at 320 k-points) on 16 vCPUs (Intel Xeon), summing to 3.6 min.", "BoltzTraP2, band interpolation and Boltzmann transport, 4 runs (11 atoms, 8 bands): from 4 s (54 irreducible k-points) to 6 s (705 irreducible k-points) on 4 vCPUs (AMD EPYC), summing to 18 s.", "Together these used 59 vCPU-minutes."]}}